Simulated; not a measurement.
{"material": "perovskite BaTiO₃ with 2 Zr for Ti in 8 formula units, with its cations in a quasi-random order, stress-free", "wanted": "its permittivity, soft modes and gap, as a capacitor's dielectric", "series": ["perovskite ATiO₃ with 2 Zr for Ti in 8 formula units, with its cations in a quasi-random order, stress-free: A changes", "perovskite BaTiO₃ with n times 1 Zr for Ti, with its cations in a quasi-random order, stress-free: the share changes", "perovskite BaTiO₃ with 2 M for Ti in 8 formula units, with its cations in a quasi-random order, stress-free: M changes"], "method": "Plane-wave PAW DFT in VASP 6.6.1 (a patched build, r10), at 0 K and without spin, in a neutral periodic cell, Ba₈Ti₆Zr₂O₂₄. It has a cutoff of 600 eV, mostly the GW potentials, a correction for Pulay stress, and 8 k-points, moved a quarter of a step off Γ. Its cations' order is the one in that cell whose pair correlations are nearest to a random alloy's. The learned potential PET-MAD searched for distortions from 34 shaken starts, and PBEsol relaxed its lowest 3 minima and went on from the lowest. As the cell repeats, its added Zr atoms form endless rows of sites under 4 Å apart. Each functional relaxed the atoms and the lattice itself, and went on downhill wherever a vibration at Γ was unstable, alone or with a strain, whose stiffness was taken from the learned potential. So only distortions with this cell's period were tried. Force constants are by central differences: along all 117 directions in PBEsol, and along the soft and polar ones (14 in r²SCAN+rVV10 and 18 in the LDA) in the others, with PBEsol's between the rest. Optical permittivities and Born charges are by perturbation theory, which VASP doesn't have for meta-GGAs. So each permittivity that is labelled r²SCAN+rVV10 has that functional's structure and forces, but PBEsol's optical part and Born charges on that structure. For fields of 1 MV/cm, the atoms are relaxed at fixed strain under the field's forces on their zero-field Born charges, with the symmetry that the field leaves. Gaps are on a finer mesh through Γ. A hybrid's is for the r²SCAN+rVV10 structure, as PBEsol's gap there plus the hybrid's change from it on a coarse mesh. The dielectric-dependent hybrid is PBE0 with its share of exact exchange set to 1 over PBEsol's mean optical permittivity there.", "definitions": "Permittivities are relative and at fixed strain, for one domain with classical ions at 0 K, and have no part from moving walls, hopping defects or carriers. a, b and c are the conventional axes of the ideal perovskite structure, as this cell deforms them. Where it shears them, values along a, b and c are along the three perpendicular directions that lie nearest to them. A mean is a third of the trace. A numerical range is for every force constant being 0.1 eV/Å² stiffer or softer, and a permittivity is given as over a value where a direction that carries a dipole is too flat to resolve. The permittivity between two fields is the change in electric displacement over the change in field, each applied to the relaxed cell. An axis's soft mode is the lowest transverse vibration that gives at least a tenth of the ions' permittivity along it, or else the one that gives most. Where several give about a tenth, a slight change in the forces can change which that is. A negative frequency is an imaginary one. A polar distortion is one that allows a polarisation which the ions on their ideal sites wouldn't, and may be only a dopant's off-centring. Shifts are from the nearest ideal sites, less the anions' mean shift. Their polarisation has no part from the electrons, and includes that of the atoms that move around a dopant or vacancy, which isn't ferroelectricity. Space groups hold within 0.012 Å, and coordinations are Hoppe's effective ones. A cell's framework is the bonds of the cations on Ti's sites, up to 1.3 times each one's mean length. The cell counts as its phase while it keeps most of the ideal framework's bonds, gains few others, and keeps roughly its shape, so it may be tilted, distorted, or rebuilt around a dopant.", "known_errors": ["Against measurements, where the first method is judged by marks that were set beforehand. In these checks alone, a cell with any polar distortion counts as having a 1/ε of 0, since none of the measured crystals is ferroelectric.", "1/ε of titanates and KTaO₃ at room temperature, in r²SCAN+rVV10, PBEsol and the LDA: 5 values are off by a mean 46%, 61% and 32%, or with signs −43%, −61% and −12% (mark 20%). That misses. Scored again afterwards, with each polar cell's own permittivity: 5 values are off by a mean 36%, 42% and 32%, or with signs −33%, −41% and −12%.", "1/ε of rutile, titanates and BaZrO₃ under 50 K, in r²SCAN+rVV10, PBEsol and the LDA: 6 values are off by a mean 32%, 49% and 31%, or with signs −27%, −49% and −2.7% (mark 20%). That misses.", "1/ε between undoped oxides or their axes, in r²SCAN+rVV10, PBEsol and the LDA: 20 changes are off by 23%, 24% and 26% of their mean size (mark 50%); the sign is right in 20, 20 and 20 of 20 (mark 80%). That passes. Scored again afterwards, with each polar cell's own permittivity: 20 changes are off by 24%, 26% and 26% of their mean size; the sign is right in 20, 19 and 20 of 20.", "1/ε with doping or alloying, in rutile, perovskites and MgO, where Al in rutile has only a sign, in r²SCAN+rVV10, PBEsol and the LDA: 7 changes are off by 132%, 122% and 136% of their mean size (mark 50%); the sign is right in 8, 5 and 7 of 10 (mark 80%). That misses. Scored again afterwards, with each polar cell's own permittivity: 7 changes are off by 62%, 72% and 63% of their mean size; the sign is right in 8, 6 and 7 of 10.", "Whether a crystal, alloy or strained film is ferroelectric when cold, in r²SCAN+rVV10, PBEsol and the LDA: it's right in 17, 15 and 17 of 19 (mark 80%). That passes.", "SrTiO₃'s permittivity between ±1 MV/cm at room temperature, from a fit that is probably extrapolated, and which of two directions in rutile a field lowers more, in r²SCAN+rVV10, PBEsol and the LDA: 1 value is off by 39%, 54% and 17%, or with signs 39%, 54% and 17% (mark 30%); the sign is right in 1, 1 and 1 of 1 (mark 100%). That misses.", "Undoped oxides' soft modes at room temperature, in r²SCAN+rVV10, PBEsol and the LDA: 11 values are off by a mean 17%, 27% and 15%, or with signs −14%, −27% and −9% (mark 15%). That misses.", "Undoped oxides' lattice constants at room temperature, in r²SCAN+rVV10, PBEsol and the LDA: 12 values are off by a mean 0.2%, 0.3% and 1.2%, or with signs −0.2%, −0.3% and −1.2% (mark 0.5%). That passes.", "Undoped oxides' optical permittivity, which for the first method is PBEsol's on its structure, in r²SCAN+rVV10, PBEsol and the LDA: 7 values are off by a mean 15%, 16% and 15%, or with signs 15%, 16% and 15% (mark 10%). That misses.", "Undoped oxides' gaps, mostly optical ones, in HSE06, the dielectric-dependent hybrid, r²SCAN+rVV10, PBEsol and the LDA: 18 values are off by a mean 8%, 6%, 29%, 42% and 40%, or with signs −2.6%, 3.0%, −29%, −42% and −40% (mark 10%); 11 changes are off by 38%, 20%, 38%, 48% and 43% of their mean size (mark 50%); the sign is right in 10, 11, 10, 9 and 10 of 11 (mark 80%). That passes.", "A ferroelectric cell's permittivity is that of one frozen domain. So a dopant or strain that makes it more polar can lower it here, and yet raise it at room temperature, by bringing the Curie point nearer. No such permittivity has a check against measurements.", "A finer k-mesh moved a soft mode's force constant by up to 0.1 eV/Å² in rutile, anatase and SrTiO₃, which is about 3% of a permittivity of 100, and 30% of one of 1,000. Equivalent axes can differ by as much. Four cases were repeated whole on finer meshes, which moved their gaps by under 1%.", "In the first 63 repeats in Quantum ESPRESSO, with other potentials, PBEsol's 1/ε differed by a median 3%. Soft crystals differed more: KTaO₃'s permittivity was about 330 here and 2,500 there, and BaO's 109 and 75.", "A doped cell is one arrangement, and not an average over them. So the arrangement, and the cell's shape, can decide the sign of a change, and of a trend with the share.", "The learned potential slightly favours polar forms."], "doubts": ["Some of these results are doubtful; see the notes after them."], "static_permittivity_along_a_b_c": {"r²SCAN+rVV10": [46.6, 46.6, 25.9], "LDA": [60.4, 60.4, 30.5]}, "mean_static_permittivity": {"r²SCAN+rVV10": 39.7, "LDA": 50.4}, "principal_static_permittivities": {"r²SCAN+rVV10": [24.3, 45.2, 49.7], "LDA": [28.5, 58.1, 64.6]}, "optical_permittivity_along_a_b_c": {"LDA": [5.74, 5.74, 5.43]}, "its_share_of_the_ions'_permittivity": {"r²SCAN+rVV10": [0.21], "LDA": [0.16, 0.16, 0.18]}, "gap_eV": {"r²SCAN+rVV10": 2.86, "LDA": 2.34, "HSE06": 3.97, "dielectric-dependent hybrid": 4.1}, "dielectric-dependent_hybrid's_share_of_exact_exchange": 0.182, "space_group": {"r²SCAN+rVV10": "Cm, with a polar distortion", "PBEsol": "Cm, with a polar distortion", "LDA": "Cm, with a polar distortion"}, "a_b_c_A": {"r²SCAN+rVV10": [4.035, 4.035, 4.12], "LDA": [3.986, 3.986, 4.059]}, "angles_deg": {"r²SCAN+rVV10": [90.2, 89.8, 90.1], "LDA": [90.1, 89.9, 90.0]}, "volume_per_formula_unit_A3": {"r²SCAN+rVV10": 67.07, "LDA": 64.48}, "mean_polar_shift_of_Ti_along_a_b_c_A": {"r²SCAN+rVV10": [-0.079, 0.079, -0.178], "LDA": [-0.065, 0.065, -0.16]}, "polarisation_of_the_ions'_shifts_by_formal_charges_uC_per_cm2": {"r²SCAN+rVV10": 21.4, "LDA": 19.8}, "mean_angle_at_the_anions_that_join_octahedra_deg": {"r²SCAN+rVV10": 172.7, "LDA": 173.4}, "what_explains_them_in_r²SCAN+rVV10": {"by_element": {"Ba": {"mean_bond_A": 2.867, "shortest_bond_A": 2.766, "coordination": 11.8, "largest_shift_A": 0.14}, "Zr": {"mean_bond_A": 2.085, "shortest_bond_A": 2.045, "coordination": 6.0, "largest_shift_A": 0.06}, "Ti": {"mean_bond_A": 1.931, "shortest_bond_A": 1.827, "coordination": 4.8, "largest_shift_A": 0.22}, "O": {"largest_shift_A": 0.1}}, "framework's_bonds": {"ideal": 48, "lost": 0, "new": 0}, "valence_edge": {"over_the_mean_potential_at_the_oxygen_cores_eV": 122.05, "elements'_shares": {"O": 0.99}}, "conduction_edge": {"over_the_mean_potential_at_the_oxygen_cores_eV": 124.9, "elements'_shares": {"Ti": 0.82, "Zr": 0.09, "O": 0.07}}}, "changes": {"from": "perovskite BaTiO₃, stress-free", "1000 over the mean static permittivity": {"r²SCAN+rVV10": 4.7, "LDA": 8.6, "methods_agree_on_the_sign": "yes"}, "the permittivity between fields of ±1 MV/cm along the most polarisable axis": {"r²SCAN+rVV10": -5.5, "LDA": -83.0, "methods_agree_on_the_sign": "yes"}, "the gap, in eV": {"LDA": 0.21, "HSE06": 0.1, "dielectric-dependent hybrid": 0.22, "methods_agree_on_the_sign": "yes"}}, "r²SCAN+rVV10_structure": {"cell_A": [[8.07, -0.004, 0.013], [-0.004, 8.07, -0.013], [0.013, -0.013, 8.24]], "fractional_positions": {"Ba": "0.9927 0.9980 0.9949; 0.9927 0.9980 0.4949; 0.9942 0.5058 0.9942; 0.9942 0.5058 0.4942; 0.5025 0.9975 0.9950; 0.5025 0.9975 0.4950; 0.5020 0.5073 0.9949; 0.5020 0.5073 0.4949", "Zr": "0.2497 0.2503 0.2501; 0.2497 0.2503 0.7501", "Ti": "0.2383 0.7506 0.2334; 0.2383 0.7506 0.7334; 0.7494 0.2617 0.2334; 0.7494 0.2617 0.7334; 0.7408 0.7592 0.2358; 0.7408 0.7592 0.7358", "O": "0.2503 0.2497 0.0020; 0.9906 0.2465 0.2550; 0.2535 0.9891 0.2554; 0.2503 0.2497 0.5020; 0.9906 0.2465 0.7550; 0.2535 0.9891 0.7554; 0.2507 0.7499 0.0120; 0.0047 0.7477 0.2527; 0.2535 0.5094 0.2550; 0.2507 0.7499 0.5120; 0.0047 0.7477 0.7527; 0.2535 0.5094 0.7550; 0.7501 0.2493 0.0120; 0.5109 0.2465 0.2554; 0.7523 0.9906 0.2530; 0.7501 0.2493 0.5120; 0.5109 0.2465 0.7554; 0.7523 0.9906 0.7530; 0.7521 0.7479 0.0104; 0.5094 0.7477 0.2530; 0.7523 0.4953 0.2527; 0.7521 0.7479 0.5104; 0.5094 0.7477 0.7530; 0.7523 0.4953 0.7527"}}, "notes_on_the_results": {"doubts": ["In the LDA a field of 1 MV/cm seems to switch the cell to another polarisation or form, which may even lie slightly lower, so the permittivity between the fields includes that jump, and may not be reversible.", "In r²SCAN+rVV10, PBEsol and the LDA the cell is polar, so its permittivity may be a frozen ferroelectric's, and far from that at room temperature."]}, "run_times": ["a search with the learned potential PET-MAD, 3 runs (20 to 40 atoms): 70 to 152 s each on 16 vCPUs (AMD EPYC, Intel Xeon).", "PBEsol relaxation in VASP, 4 runs (40 atoms): 266 to 669 s each on 32 vCPUs (AMD EPYC, Intel Xeon).", "PBEsol forces on displaced atoms in VASP, 4 runs (40 atoms): 1,475 to 2,462 s each on 32 vCPUs (AMD EPYC, Intel Xeon).", "r²SCAN+rVV10 relaxation in VASP (40 atoms): 1,466 s on 32 vCPUs (AMD EPYC).", "PBEsol permittivity and Born charges by perturbation theory in VASP, 2 runs (40 atoms): 1,878 to 2,524 s each on 32 vCPUs (AMD EPYC).", "r²SCAN+rVV10 forces on displaced atoms in VASP, 4 runs (40 atoms): 736 to 1,497 s each on 32 vCPUs (AMD EPYC, Intel Xeon).", "r²SCAN+rVV10 relaxation under constant forces in VASP, 2 runs (40 atoms): 1,794 to 1,987 s each on 32 vCPUs (AMD EPYC).", "r²SCAN+rVV10 levels on a fine mesh in VASP (40 atoms): 849 s on 32 vCPUs (AMD EPYC).", "PBEsol relaxation under constant forces in VASP, 2 runs (40 atoms): 435 to 444 s each on 32 vCPUs (AMD EPYC).", "PBEsol levels on a fine mesh in VASP, 2 runs (40 atoms): 580 to 834 s each on 32 vCPUs (AMD EPYC).", "LDA relaxation in VASP (40 atoms): 477 s on 32 vCPUs (AMD EPYC).", "LDA forces on displaced atoms in VASP, 2 runs (40 atoms): 770 to 1,706 s each on 32 vCPUs (AMD EPYC).", "LDA permittivity and Born charges by perturbation theory in VASP (40 atoms): 1,822 s on 32 vCPUs (AMD EPYC).", "LDA relaxation under constant forces in VASP, 3 runs (40 atoms): 322 to 1,268 s each on 32 vCPUs (AMD EPYC).", "LDA levels on a fine mesh in VASP (40 atoms): 662 s on 32 vCPUs (AMD EPYC).", "HSE06 single point in VASP, 3 runs (20 to 40 atoms): 317 to 1,316 s each on 32 vCPUs (AMD EPYC).", "dielectric-dependent hybrid single point in VASP (40 atoms): 1,030 s on 32 vCPUs (AMD EPYC).", "PBEsol relaxation in VASP, 8 runs (20 atoms): 161 to 1,376 s each on 16 vCPUs (AMD EPYC, Intel Xeon).", "PBEsol forces on displaced atoms in VASP, 3 runs (20 atoms): 767 to 1,087 s each on 16 vCPUs (AMD EPYC).", "r²SCAN+rVV10 relaxation in VASP, 3 runs (20 atoms): 628 to 1,271 s each on 16 vCPUs (AMD EPYC, Intel Xeon).", "PBEsol permittivity and Born charges by perturbation theory in VASP, 2 runs (20 atoms): 784 to 1,120 s each on 16 vCPUs (AMD EPYC, Intel Xeon).", "r²SCAN+rVV10 forces on displaced atoms in VASP, 4 runs (20 atoms): 716 to 1,099 s each on 16 vCPUs (AMD EPYC).", "LDA relaxation in VASP, 2 runs (20 atoms): 174 to 296 s each on 16 vCPUs (AMD EPYC, Intel Xeon).", "LDA forces on displaced atoms in VASP, 2 runs (20 atoms): 508 to 547 s each on 16 vCPUs (AMD EPYC).", "PBEsol levels on a fine mesh in VASP, 2 runs (20 atoms): 147 to 291 s each on 16 vCPUs (AMD EPYC, Intel Xeon)."]}